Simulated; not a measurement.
{"material": "I4/mmm Y₂BiO₂(001) on P6₃/mmc CuS(0001)", "family": "joints between two conductors", "design": {"substrate": "CuS", "film": "Y2BiO2", "fit": 1}, "method": "One abrupt interface between two stoichiometric slabs in vacuum, at 0 K, with the film strained to the substrate. Indices are on the axes of each space group's standard setting. Each crystal was relaxed beforehand in r²SCAN+rVV10 in VASP. The learned potential PET-MAD ranked its faces and endings, and with D3 chose the arrangement, and but for magnetic metals and some other magnets set the film's thinning and inner displacements and each slab's far face, which DFT holds as they are. r²SCAN+rVV10 in our DFT code (PAW, 480 eV, dipole correction) relaxed up to 6 Å on each side of the interface, and the same atoms of each slab alone, for up to three pairs of endings. The values are those of the pair with the highest work of separation less the cost of its two cuts, which is the potential's less what the bare slabs gain in DFT.", "check_against_measurements": {"summary": "The works were compared with published values for 30 pairs. The 6 pairs of solid elements, whose values rest on estimated surface energies, were 0.27 J/m² off (root mean square), but the 24 of a metal on a carbide, nitride or boride, mostly measured as liquid drops and then raised by 28% (the median by which the solid metals' calculated surface energies exceed their liquids' measured surface tensions), were 1.3 J/m² too high on average, and their differences hardly beat predicting none (1.15 against 1.26 J/m²). The work functions of 41 faces, nearly all of elements, were 0.31 eV off, and 0.11 eV too low on average. Works between other compounds, and the distance, are unchecked. About a fifth of the library was added after this comparison: most of its magnets, ordered alloys and semimetals, every crystal of over 24 atoms, and those with Pr, Nd or a noble gas.", "properties": {"work of separation": {"bar": "missed, with an error in a change of 1.18 J/m², against a bar of 0.45 and 1.44 for predicting no change", "least_change_taken_as_resolved": "1.45 J/m²"}, "contact potential": {"bar": "missed, with an error in a change of 0.41 eV, against a bar of 0.30 and 0.82 for predicting no change", "least_change_taken_as_resolved": "0.45 eV"}}}, "warnings": ["Nothing tests how far the two crystals would react in time, or whether this interface could be grown. Other faces, endings or oxygen contents can give very different values."], "caution": "Some of these results are doubtful; see the notes after them.", "substrate": {"formula": "CuS", "space_group": "P6_3/mmc", "lattice_lengths_A": [3.755, 3.755, 16.253], "face": "(0001)", "cells_in_the_ending": 1, "outer_planes_before_relaxing": "Cu, S at 0.7 Å, S at 2.8 Å", "on_the_relaxed_bare_face": "each element's outermost atom lies at a depth of 0.0 Å for Cu and 0.2 Å for S", "bare_work_function_eV": 3.78}, "film": {"formula": "Y2BiO2", "space_group": "I4/mmm", "lattice_lengths_A": [3.855, 3.855, 13.401], "face": "(001)", "cells_in_the_ending": 1, "outer_planes_before_relaxing": "Y, O₂ at 1.1 Å, Y at 2.2 Å", "on_the_relaxed_bare_face": "each element's outermost atom lies at a depth of 0.0 Å for Y, 0.9 Å for O and 4.3 Å for Bi", "note": "The lattice lengths are the unstrained crystal's, and the bare levels the strained film's.", "bare_work_function_eV": 4.06}, "fit": "5 cells of Y₂BiO₂(001) on 6 of CuS(0001), with [010] along [11-20], in 73.3 Å² and 122 atoms; the film is strained by +1.2% and −2.6% in the plane and +0.7% along its normal", "values": {"work_of_separation_J_per_m2": 3.69, "shortest_distance_across_A": 2.61, "contact_potential_eV": 0.28}, "standard_errors": {}, "definitions": {"work_of_separation_J_per_m2": "The energy to part the interface into two relaxed slabs, with the film still strained.", "shortest_distance_across_A": "The shortest distance between an atom of the substrate and one of the film.", "contact_potential_eV": "The film's work function less the substrate's, on the bare faces that join."}, "search": ["the learned potential PET-MAD, with D3's dispersion, relaxed 32 placings of 4 pairs of endings, and has a work of separation of 3.79 J/m² for this one", "CuS ends, before relaxing and in one cell of its face, in Cu, S at 0.7 Å, S at 2.8 Å", "Y₂BiO₂ ends, before relaxing and in one cell of its face, in Y, O₂ at 1.1 Å, Y at 2.2 Å"], "other_endings": ["in the same DFT with CuS ending in CuS, Cu at 2.3 Å, which ranks 0.59 J/m² behind: contact potential −1.57 eV and work of separation 3.09 J/m², with a bare work function of 5.63 eV for CuS and Y–S nearest across (its joined cell's furthest atom, of Cu, moved 0.72 Å)"], "bonding": "shortest distance across 2.61 Å (Y–S, the film's atom first); contacts within 1.17 times their covalent radii and 0.7 Å of both atoms' shortest: Y–S 16.4 per nm² at 2.61–3.17 Å, Y–Cu 5.5 per nm² at 3.09–3.30 Å", "structure": {"cell_A": [[3.755, 0.0, 0.0], [0.0, 19.511, 0.0], [0.0, 0.0, 40.96]], "symbols": "Cu S Cu S S Cu Cu S Cu S S Cu Cu S Cu S S Cu Cu S Cu S S Cu Cu S Cu S S Cu Cu S Cu S S Cu Cu S Cu S S Cu Cu S Cu S S Cu Cu S Cu S S Cu Cu S Cu S S Cu Cu S Cu S S Cu Cu S Cu S S Cu Bi Y O O Y Bi Y O O Y Bi Y O O Y Bi Y O O Y Bi Y O O Y Bi Y O O Y Bi Y O O Y Bi Y O O Y Bi Y O O Y Bi Y O O Y", "substrate_atoms": 72, "positions_from_the_learned_potential_A": [[3.75, 2.16, 6.62], [1.87, 1.08, 6.64], [1.88, 1.08, 8.91], [0.0, 19.51, 9.65], [0.0, 0.0, 11.75], [3.76, 2.17, 12.44], [1.88, 1.08, 14.77], [3.76, 2.17, 14.77], [3.71, 2.11, 17.12], [3.73, 19.45, 17.7], [1.85, 18.44, 20.48], [3.73, 0.02, 19.94], [1.87, 5.42, 6.62], [3.75, 4.33, 6.64], [0.0, 4.33, 8.91], [1.88, 3.25, 9.65], [1.88, 3.25, 11.75], [1.88, 5.42, 12.44], [3.76, 4.34, 14.77], [1.88, 5.42, 14.77], [1.85, 5.41, 17.12], [1.83, 3.21, 17.68], [3.56, 2.11, 20.8], [1.68, 3.11, 19.89], [3.75, 8.67, 6.62], [1.87, 7.58, 6.64], [1.88, 7.58, 8.91], [0.0, 6.5, 9.65], [0.0, 6.5, 11.75], [3.76, 8.67, 12.44], [1.88, 7.59, 14.77], [3.76, 8.67, 14.77], [0.06, 8.67, 17.25], [3.72, 6.5, 17.76], [1.67, 5.26, 20.47], [3.56, 6.45, 19.99], [1.87, 11.92, 6.62], [3.75, 10.83, 6.64], [0.0, 10.84, 8.91], [1.88, 9.75, 9.65], [1.88, 9.76, 11.75], [1.88, 11.92, 12.44], [3.76, 10.84, 14.77], [1.88, 11.92, 14.77], [1.92, 11.96, 17.18], [1.95, 9.78, 17.82], [3.41, 8.32, 21.39], [2.46, 9.79, 19.96], [3.75, 15.17, 6.62], [1.87, 14.09, 6.64], [1.88, 14.09, 8.91], [0.0, 13.0, 9.65], [3.76, 13.01, 11.75], [3.76, 15.18, 12.44], [1.88, 14.09, 14.77], [3.76, 15.18, 14.77], [3.75, 15.14, 17.19], [0.04, 13.01, 17.86], [1.92, 11.87, 20.83], [0.04, 13.04, 20.12], [1.87, 18.42, 6.62], [3.75, 17.34, 6.64], [0.0, 17.34, 8.91], [1.88, 16.26, 9.65], [1.88, 16.26, 11.75], [1.88, 18.43, 12.44], [0.0, 17.34, 14.77], [1.88, 18.43, 14.77], [1.86, 18.35, 17.12], [1.86, 16.2, 17.83], [3.66, 15.23, 21.09], [1.8, 16.2, 20.06], [3.48, 0.25, 34.34], [1.61, 2.2, 31.88], [1.61, 0.25, 30.78], [3.48, 2.2, 30.71], [3.48, 0.26, 29.65], [1.62, 2.2, 27.43], [3.49, 0.26, 25.09], [3.5, 2.23, 24.11], [1.61, 0.24, 23.9], [1.63, 2.24, 22.87], [3.48, 15.86, 34.34], [1.61, 17.81, 31.88], [1.61, 15.86, 30.78], [3.48, 17.81, 30.71], [3.48, 15.86, 29.65], [1.62, 17.81, 27.43], [3.5, 15.77, 25.16], [3.48, 17.77, 24.08], [1.63, 15.79, 24.05], [1.6, 17.69, 22.97], [3.48, 11.96, 34.34], [1.61, 13.91, 31.88], [1.61, 11.96, 30.78], [3.48, 13.91, 30.71], [3.48, 11.96, 29.65], [1.62, 13.91, 27.43], [3.48, 11.96, 25.14], [3.51, 13.87, 24.06], [1.6, 11.95, 24.03], [1.66, 13.87, 22.84], [3.48, 8.06, 34.34], [1.61, 10.01, 31.88], [1.61, 8.06, 30.78], [3.48, 10.01, 30.71], [3.48, 8.06, 29.65], [1.62, 10.01, 27.43], [3.47, 8.13, 25.21], [3.47, 10.04, 24.1], [1.6, 8.13, 24.16], [1.59, 9.99, 22.91], [3.48, 4.15, 34.34], [1.61, 6.11, 31.88], [1.61, 4.16, 30.78], [3.48, 6.11, 30.71], [3.48, 4.16, 29.65], [1.62, 6.11, 27.43], [3.5, 4.22, 25.06], [3.49, 6.19, 24.06], [1.62, 4.22, 23.88], [1.61, 6.33, 22.9]], "relaxed_positions_A": [[3.75, 2.16, 6.62], [1.87, 1.08, 6.64], [1.88, 1.08, 8.91], [0.0, 19.51, 9.65], [0.0, 0.0, 11.75], [3.76, 2.17, 12.44], [1.88, 1.08, 14.77], [3.76, 2.17, 14.77], [3.69, 2.09, 17.11], [3.72, 19.45, 17.73], [1.86, 18.43, 20.51], [3.74, -0.02, 19.98], [1.87, 5.42, 6.62], [3.75, 4.33, 6.64], [0.0, 4.33, 8.91], [1.88, 3.25, 9.65], [1.88, 3.25, 11.75], [1.88, 5.42, 12.44], [3.76, 4.34, 14.77], [1.88, 5.42, 14.77], [1.8, 5.38, 17.12], [1.81, 3.18, 17.72], [3.55, 2.11, 20.8], [1.68, 3.11, 19.94], [3.75, 8.67, 6.62], [1.87, 7.58, 6.64], [1.88, 7.58, 8.91], [0.0, 6.5, 9.65], [0.0, 6.5, 11.75], [3.76, 8.67, 12.44], [1.88, 7.59, 14.77], [3.76, 8.67, 14.77], [0.07, 8.63, 17.34], [3.69, 6.46, 17.82], [1.68, 5.26, 20.53], [3.56, 6.41, 20.06], [1.87, 11.92, 6.62], [3.75, 10.83, 6.64], [0.0, 10.84, 8.91], [1.88, 9.75, 9.65], [1.88, 9.76, 11.75], [1.88, 11.92, 12.44], [3.76, 10.84, 14.77], [1.88, 11.92, 14.77], [1.91, 11.92, 17.2], [1.95, 9.75, 17.86], [3.41, 8.32, 21.43], [2.49, 9.8, 19.99], [3.75, 15.17, 6.62], [1.87, 14.09, 6.64], [1.88, 14.09, 8.91], [0.0, 13.0, 9.65], [3.76, 13.01, 11.75], [3.76, 15.18, 12.44], [1.88, 14.09, 14.77], [3.76, 15.18, 14.77], [3.74, 15.12, 17.18], [0.04, 12.99, 17.9], [1.91, 11.85, 20.88], [0.03, 12.98, 20.15], [1.87, 18.42, 6.62], [3.75, 17.34, 6.64], [0.0, 17.34, 8.91], [1.88, 16.26, 9.65], [1.88, 16.26, 11.75], [1.88, 18.43, 12.44], [0.0, 17.34, 14.77], [1.88, 18.43, 14.77], [1.85, 18.32, 17.11], [1.86, 16.18, 17.86], [3.66, 15.2, 21.07], [1.79, 16.18, 20.11], [3.48, 0.28, 34.42], [1.6, 2.24, 31.96], [1.6, 0.29, 30.86], [3.48, 2.24, 30.79], [3.48, 0.29, 29.73], [1.61, 2.24, 27.51], [3.49, 0.29, 25.13], [3.5, 2.25, 24.14], [1.62, 0.27, 23.95], [1.63, 2.27, 22.91], [3.48, 15.89, 34.42], [1.6, 17.85, 31.96], [1.6, 15.9, 30.86], [3.48, 17.85, 30.79], [3.48, 15.9, 29.73], [1.61, 17.85, 27.51], [3.51, 15.79, 25.18], [3.49, 17.8, 24.13], [1.63, 15.81, 24.07], [1.6, 17.73, 23.01], [3.48, 11.99, 34.42], [1.6, 13.94, 31.96], [1.6, 11.99, 30.86], [3.48, 13.94, 30.79], [3.48, 11.99, 29.73], [1.61, 13.94, 27.51], [3.49, 11.99, 25.19], [3.51, 13.89, 24.1], [1.6, 11.98, 24.08], [1.65, 13.87, 22.88], [3.48, 8.09, 34.42], [1.6, 10.04, 31.96], [1.6, 8.09, 30.86], [3.48, 10.04, 30.79], [3.48, 8.09, 29.73], [1.61, 10.04, 27.51], [3.47, 8.14, 25.26], [3.47, 10.07, 24.16], [1.59, 8.15, 24.22], [1.59, 10.01, 22.97], [3.48, 4.19, 34.42], [1.6, 6.14, 31.96], [1.6, 4.19, 30.86], [3.48, 6.14, 30.79], [3.48, 4.19, 29.73], [1.61, 6.14, 27.51], [3.49, 4.24, 25.1], [3.48, 6.2, 24.12], [1.62, 4.24, 23.92], [1.61, 6.35, 22.96]], "largest_force_eV_per_A": 0.038}, "notes_on_the_results": {"warnings": ["The joined cell has rearranged, moving an atom of S in CuS by 3.1 Å, and another search could end elsewhere.", "The crystals have begun to react or mix, and the values include that. These atoms have lost at least half of their shortest bonds to their own crystal, and are bonded to the other: 1 S of CuS (from Cu to Y)."]}, "run_times": ["structure search with the learned potential PET-MAD and D3 (122 atoms): 175 s on 16 vCPUs (AMD EPYC).", "r²SCAN+rVV10 relaxation of a slab in our DFT code, 5 runs (50 to 122 atoms): 81 to 443 s each on 16 vCPUs (AMD EPYC).", "r²SCAN+rVV10 single point of a slab in our DFT code, 5 runs (50 to 122 atoms): 54 to 381 s each on 16 vCPUs (AMD EPYC, Intel Xeon)."]}